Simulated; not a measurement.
{"formula": "YMgSi", "space_group": "Pnma", "property": "plasma frequency and Fermi velocity", "method": {"name": "r²SCAN", "program": "The DFT code and BoltzTraP2 26.3.1", "known_error": "In our tests on 28 metals, its plasma frequencies missed the measured ones by 13% in the median and were mostly too high, most of all in the magnets Fe and FeSn, at 1.7 and 2.6 times the measured."}, "notes": ["BoltzTraP2 interpolated the bands from 924 irreducible k-points. The sums over the Fermi surface are at 300 K, without spin–orbit coupling. The plasma frequency is Drude's, unscreened. All electrons are taken to have one mean free path λ, which isn't calculated. Correlations that make electrons heavier are left out.", "These are the figures of the magnetic order that is given, and can change much with that order."], "caution": "The crystal's structure or ground state is in some doubt; see the notes after the results.", "structure": {"cell": {"a": 7.175, "b": 4.211, "c": 8.566}, "sites": [["Y", "4c", 0.029, 0.25, 0.1731], ["Mg", "4c", 0.1429, 0.25, 0.5598], ["Si", "4c", 0.2634, 0.25, 0.8751]], "relaxed_in": "r²SCAN", "starting_structure": "a calculated one from the Alexandria database"}, "values": {"plasma_frequency_eV": 2.9, "rms_fermi_velocity_1e5_m_per_s": 3.68, "resistivity_times_mean_free_path_1e-16_ohm_m2": 23.3, "lowest_plasma_frequency_eV": 2.43, "highest_plasma_frequency_eV": 3.15, "resistivity_times_mean_free_path_along_best_axis_1e-16_ohm_m2": 21.1, "resistivity_times_mean_free_path_along_worst_axis_1e-16_ohm_m2": 28.9, "spin_polarisation_of_current_percent": 6}, "ground_state": {"method": "r²SCAN", "program": "dft", "energy_above_hull_meV_per_atom": 64, "magnetic_order": "ferromagnetic"}, "notes_on_the_results": {"notes": ["The plasma frequency is 3.15 eV along c, 3.07 along b and 2.43 along a, with a root mean square of 2.90.", "The resistivity times λ is 21.1 × 10⁻¹⁶ Ω m² along b, 21.3 along c and 28.9 along a, with a harmonic mean of 23.3.", "The mean plasma frequency is 2.11 eV for the majority spin and 1.99 eV for the minority spin, which add in squares. In these sums the two spins have 0.31 and 0.20 states per eV and atom, with root-mean-square velocities of 3.44 and 4.01 × 10⁵ m/s. With one relaxation time, the current's spin polarisation is 6%, in favour of the majority spin.", "The remaining notes are on the crystal's structure and ground state.", "DFT often gives a metal weak moments that the real one lacks, so this one's may not be real."]}, "run_times": {"this_property": ["r²SCAN single point with band energies, 7 runs (12 atoms, 320 k-points, spin-polarised): from 23 s (bands at 320 k-points) to 66 s (bands at 924 k-points) on 16 vCPUs (AMD EPYC), summing to 4.1 min.", "BoltzTraP2, band interpolation and Boltzmann transport, 4 runs (12 atoms, 10 bands): from 4 s (60 irreducible k-points) to 9 s (924 irreducible k-points) on 4 vCPUs (AMD EPYC), summing to 22 s.", "Together these used 67 vCPU-minutes."]}}